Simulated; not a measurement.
{"formula": "Sr3Fe2SnO9", "space_group": "P-3m1", "property": "optical response and colour of a metal", "method": {"name": "r²SCAN+U (U = 2.5 eV on Fe)", "program": "dft", "known_error": "In our tests on 21 metals, its reflectance near 633 nm missed the measured one by 4 percentage points in the median, but by 19 to 28 in copper, TiN and AuAl₂, and in an earlier test by 38 in VN."}, "notes": ["The spectrum is that of independent particles, without local fields or spin–orbit coupling. The free electrons' damping isn't calculated, but taken as 0.1 eV. The transitions between bands are smeared by 0.1 eV, and their lifetimes, which would smooth peaks and dips, are left out.", "A reflectance is a flat surface's at normal incidence, and the colour is that of its mirror reflection in daylight. They and ε are means over polarisations. The film is free-standing and has that mean ε, and the sunlight is AM1.5G. The sphere is far smaller than the wavelength, and a value for a range is a mean over photon energy. The dip is the lowest clear local minimum from 390 to 750 nm, and its place is only rough.", "These are the figures of the magnetic order that is given, and can change much with that order. The plasma energy and colour can be far off if the moments are false.", "The lowest plasmon is taken as the first energy at which ε₁ rises through zero with an ε₂ under 2, or under 5 if that zero is sharp.", "The remaining notes are on the crystal's structure and ground state.", "r²SCAN+U can choose the wrong magnetic order, or give one to a crystal that really has none."], "caution": "The crystal's structure or ground state is in some doubt; see the notes after the results.", "values": {"unscreened_plasma_energy_of_free_electrons_eV": 1.61, "least_unscreened_plasma_energy_over_polarisations_eV": 1.39, "polarisation_of_plasmon_and_onset": "across c", "lowest_plasmon_eV": null, "interband_onset_eV": null, "reflectance_percent": {"450 nm": 21, "550 nm": 12, "633 nm": 19, "650 nm": 22}, "permittivity_at_633_nm": {"ε1": 1.2, "ε2": 3.3}, "dip_in_reflectance": {"wavelength_nm": 560, "reflectance_percent": 12}, "interband_ε2": {"0.5 eV": 8.4, "0.75 eV": 6.7, "1 eV": 8.6, "1.25 eV": 12, "1.5 eV": 6.2, "2 eV": 2.9, "3 eV": 4.9, "5 eV": 0.86}, "colour_CIELAB": {"L*": 44, "a*": 12, "b*": -15, "C*": 19}, "sunlight_absorbed_by_an_opaque_piece_percent": 72, "daylight_through_a_10_nm_film_percent": 78, "width_of_hyperbolic_range_eV": 0.0, "absorption_of_a_small_sphere_in_water_um2_per_um3": {"400 to 700 nm": 14, "700 to 1350 nm": 13}, "mean_interband_ε2_from_800_to_2500_nm": 8.6}, "structure": {"cell": {"a": 5.551, "c": 6.795}, "sites": [["Sr", "1a", 0, 0, 0], ["Sr", "2d", "1/3", "2/3", 0.3262], ["Fe", "2d", "1/3", "2/3", 0.837], ["Sn", "1b", 0, 0, 0.5], ["O", "3e", 0.5, 0, 0], ["O", "6i", 0.1706, 0.8294, 0.6744]], "relaxed_in": "r²SCAN+U (U = 2.5 eV on Fe)", "starting_structure": "a calculated one from the Alexandria database"}, "ground_state": {"method": "r²SCAN+U", "program": "dft", "energy_above_hull_meV_per_atom": 38, "magnetic_order": "ferromagnetic"}, "notes_on_the_results": {"notes": ["The free electrons' plasma energy is 1.61 eV (1.7 across c and 1.4 along c). The plasmon is given for light polarised across c, where the crystal conducts best. That polarisation's ε₁ first rises through zero at 0.65 eV, but with an ε₂ of 9.2 that is too damped to count as a plasmon. That polarisation has no plasmon up to 24 eV.", "Up to 8 eV, the mean ε₂ of the transitions between bands has local peaks of 13 at 1.2 eV and 6.4 at 3.2 eV. For light polarised across c, the ε₂ of the transitions between bands is already over 1 at 0.3 eV, the lowest energy that is looked at, so no onset is given. But it falls under 1 higher up. Counting only energies below 5 eV, it stays there longest from 4.64 eV, and that stretch ends at 5.35 eV.", "At 633 nm, depending on the polarisation, it reflects 16% across c and 24% along c, a contrast of 8 points.", "Between 0.5 and 5 eV, a small sphere of it in water absorbs with its most prominent peak at 3.88 eV, where its cross-section for each volume is 60 μm² per μm³ and ε is −0.18 + 3.4i. The sphere's plasmon needs ε₁ near −3.5 and a small ε₂.", "From 0.41 eV to 0.65 eV, ε₁ is negative for one polarisation and positive for another, and that is the widest of several such stretches. But to count as hyperbolic it has to be larger in size than ε₂ in both, and no such range is 0.05 eV wide. Within that stretch it comes nearest at 0.45 eV, where ε is −5.6 + 14i across c and 2.8 + 6.8i along c.", "The remaining notes are on the crystal's structure and ground state.", "The Fe ions lie on a symmetry axis and, by a rough count from the net moment, may have their d level partly filled, and no run started from a Jahn–Teller distortion that alternates from ion to ion. So r²SCAN+U could have missed a gap that needs such a distortion, or an order of the orbitals or charges.", "The crystal comes out as a metal with its U, which suits insulators: a U favours moments, and an order of charges or orbitals that would open a gap can be missed."]}, "run_times": {"this_property": ["r²SCAN+U single point with independent-particle optics (15 atoms, 486 k-points, 84 empty bands, spin-polarised): 38 min on 16 vCPUs (AMD EPYC)."]}}